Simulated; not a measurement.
{"formula": "Sr2Ag2Ga", "space_group": "C2/m", "property": "plasma frequency and Fermi velocity", "method": {"name": "r²SCAN", "program": "The DFT code and BoltzTraP2 26.3.1", "known_error": "In our tests on 28 metals, its plasma frequencies missed the measured ones by 13% in the median and were mostly too high, most of all in the magnets Fe and FeSn, at 1.7 and 2.6 times the measured."}, "notes": ["BoltzTraP2 interpolated the bands from 4838 irreducible k-points. The sums over the Fermi surface are at 300 K, without spin–orbit coupling. The plasma frequency is Drude's, unscreened. All electrons are taken to have one mean free path λ, which isn't calculated. Correlations that make electrons heavier are left out."], "structure": {"cell": {"a": 11.457, "b": 4.696, "c": 11.644, "beta": 118.04}, "sites": [["Sr", "4i", 0.0131, 0, 0.3401], ["Sr", "4i", 0.1962, 0, 0.1167], ["Ag", "4i", 0.3459, 0, 0.4411], ["Ag", "4i", 0.497, 0, 0.1203], ["Ga", "4i", 0.2742, 0, 0.6444]], "relaxed_in": "r²SCAN", "starting_structure": "a calculated one from the Alexandria database"}, "values": {"plasma_frequency_eV": 2.99, "rms_fermi_velocity_1e5_m_per_s": 3.93, "resistivity_times_mean_free_path_1e-16_ohm_m2": 24.2, "lowest_plasma_frequency_eV": 2.14, "highest_plasma_frequency_eV": 3.39, "resistivity_times_mean_free_path_along_best_axis_1e-16_ohm_m2": 19.6, "resistivity_times_mean_free_path_along_worst_axis_1e-16_ohm_m2": 41.5}, "ground_state": {"method": "r²SCAN", "program": "dft", "energy_above_hull_meV_per_atom": 57, "magnetic_order": "none"}, "notes_on_the_results": {"notes": ["The plasma frequency is 3.39 eV at 10° from [101], 3.29 along b and 2.14 at 11° from [10−1], with a root mean square of 2.99. On their own k-mesh, these sums have 0.61 states per eV and atom at the Fermi level.", "The resistivity times λ is 19.6 × 10⁻¹⁶ Ω m² at 9° from [101], 20.5 along b and 41.5 at 10° from [10−1], with a harmonic mean of 24.2."]}, "run_times": {"this_property": ["r²SCAN single point with band energies, 13 runs (10 atoms, 196 k-points): from 12 s (bands at 82 k-points) to 50 s (bands at 1,210 k-points) on 16 vCPUs, summing to 7.0 min.", "BoltzTraP2, band interpolation and Boltzmann transport, 4 runs (10 atoms, 7 bands): from 3 s (82 irreducible k-points) to 14 s (1,639 irreducible k-points) on 4 vCPUs (AMD EPYC), summing to 25 s.", "BoltzTraP2, band interpolation and Boltzmann transport (10 atoms, 7 bands, 4,838 irreducible k-points): 88 s on 32 vCPUs (AMD EPYC).", "Together these used 2.7 vCPU-hours."]}}